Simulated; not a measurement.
{"formula": "TlPbSnBr6", "space_group": "P-31c", "property": "magnetic ground state among collinear orders", "method": {"name": "r²SCAN+rVV10", "program": "dft", "known_error": "On insulators without a U in our tests, it told rightly whether a magnet has a net moment or is an antiferromagnet in 124 of 135, missed measured ordered moments by 0.4 μB on average, and gave an order to 9 of 22 that really have none. Its competing phases and elements may have used any of our builds. Put on one zero, their energies agreed within 0.13 meV per atom in nine of ten, but about one magnetic run in fifty ended in another state."}, "notes": ["The moments are spins alone, and a site's is that within a sphere whose radius is about 0.4 of its atom's shortest bond.", "The values with spin–orbit coupling rest on a further run, with no atom moved and the spins started along c. All the others leave it out.", "Without spin–orbit coupling, the gap in r²SCAN+rVV10 of a compound of Pb, Bi or Po can be far wider than the real one, as it is in PbTe and Bi₂Te₃."], "caution": "Some of these results are doubtful; see the notes after them.", "values": {"magnetic_order": "antiferromagnetic", "kind_of_order_is_decided_in_this_method": true, "net_moment_μB_per_formula_unit": 0.0, "site_moments_μB": {"Sn": [0.22, -0.22], "Br": [0.08, -0.08]}, "with_spin_orbit": {"sizes_of_spin_moments_μB": {"Sn": 0.22}}, "without_it_on_the_same_k_points": {"sizes_of_spin_moments_μB": {"Sn": 0.22}}, "list_of_orders": [{"order": "the ground state's order (spins opposed in 2/3 of the Sn–Sn pairs at 7.48 Å and 1/3 at 8.05 Å)", "energy_meV_per_magnetic_atom": -12.2}, {"order": "spins opposed in 2/3 of the Sn–Sn pairs at 7.48 Å and half at 8.05 Å", "energy_meV_per_magnetic_atom": -9.5}, {"order": "spins opposed in none of the Sn–Sn pairs at 7.48 Å and all at 8.05 Å", "energy_meV_per_magnetic_atom": -6.7}, {"order": "spins opposed in 2/3 of the Sn–Sn pairs at 7.48 Å and 2/3 at 8.05 Å", "energy_meV_per_magnetic_atom": -6.3}, {"order": "parallel spins", "energy_meV_per_magnetic_atom": 0}]}, "structure": {"cell": {"a": 7.476, "c": 13.599}, "sites": [["Tl", "2b", 0, 0, 0], ["Pb", "2c", "1/3", "2/3", 0.25], ["Sn", "2d", "2/3", "1/3", 0.25], ["Br", "12i", 0.025, 0.3759, 0.6283]], "relaxed_in": "r²SCAN+rVV10", "starting_structure": "a calculated one from the Alexandria database"}, "ground_state": {"method": "r²SCAN+rVV10", "program": "dft", "energy_above_hull_meV_per_atom": 100}, "notes_on_the_results": {"notes": ["By their coarse meshes of k-points, the list's energies can be several meV off.", "Spins are opposed in 2/3 of the Sn–Sn pairs at 7.48 Å and in 1/3 at 8.05 Å. The spins form (100) layers 2.2 to 4.3 Å apart, two up and two down. With its spins parallel, the net moment is 0.89 μB per formula unit, which counts the spin outside the spheres too.", "This is the lowest state found from seven collinear starts. The list's distances and energies, per Sn, are from rougher runs with fewer k-points, on the structure relaxed from parallel spins. With the full k-points, and relaxed only where that promised a gain, this state lies 12.1 meV per Sn below parallel spins. Relaxing this order promised next to no gain, so its structure is the one to which the parallel start relaxed. The list leaves out further states, from −2.7 up.", "The ground state's band edges weren't searched for again with spin–orbit coupling, so its gap with that may be too wide."]}}